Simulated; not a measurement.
{"formula": "Ba2FeScO5", "space_group": "Cmc2_1", "property": "orbital make-up of the electronic states", "method": {"name": "r²SCAN+U (U = 2.5 eV on Fe), with Löwdin's projections of the states", "program": "our DFT code", "known_error": "In our tests on eleven compounds of Cr to Ni, VASP's U, which acts on other orbitals than our DFT code's, gave the d states 1 to 9 points more of the valence edge, in one made the lowest empty state another band's, and moved the d states' centre up by up to 0.4 eV and the anion's p down by up to 0.6 in the five where those were compared, while another choice of orbitals often changes a share by 10 to 60% of itself."}, "notes": ["Our DFT code projects the states on free atoms' orbitals, made orthogonal by Löwdin's method, and our own script averages over energy, so counts and shares are approximate.", "A shell's centre is the mean energy of the middle 80% of its filled states, over all its element's atoms, and its marks are the means around their 10% and 90% points. Its count includes its share of the bonds, so a formally empty shell has one too.", "What a shell has below the lowest energy that is counted, as in the 2s bands of N, O and F, is left out, so its count can be short.", "Energies are from the valence-band top, and states are counted down to −12 eV, or −17 for Ba 5p. A shell may have gaps between its marks, so its centre is a mean and needn't be a level. Weight in a distant band can pull a mark far out, and the centre too.", "The U lowers the filled states of the shell that it acts on and raises the empty ones, so these figures depend on its size.", "The shares of the highest filled and the lowest empty state are means over any states that are degenerate with them. Those within 0.3 eV can differ, since a flatter band nearby can outweigh that state.", "The rest of the states lies in shells that aren't named, such as most elements' outer s, or in no orbital, as between the atoms. Most metals' empty p shells aren't projected on, so their neighbours' counts and shares take in part of that weight.", "The empty d shell of Ba is projected on for the shares, and not for the counts.", "The d shells of Ba and Sc are wide enough to take in part of the neighbours' states, so their weight in the filled states can be too high.", "These states are calculated without spin–orbit coupling, which would split Ba 5p.", "The remaining notes are on the crystal's structure and ground state.", "In our tests on oxides, the gap in r²SCAN with a U missed measured ones by 0.5 eV on average, and was about as often too wide as too narrow.", "r²SCAN+U can choose the wrong magnetic order, or give one to a crystal that really has none."], "structure": {"cell": {"a": 3.41, "b": 15.063, "c": 10.942}, "sites": [["Ba", "4a", 0, 0.1125, 0], ["Ba", "4a", 0, 0.1338, 0.3665], ["Fe", "4a", 0, 0.4422, 0.2329], ["Sc", "4a", 0, 0.2118, 0.6563], ["O", "4a", 0, 0.0541, 0.6538], ["O", "4a", 0, 0.2891, 0.0378], ["O", "4a", 0, 0.3198, 0.2857], ["O", "4a", 0, 0.3406, 0.6777], ["O", "4a", 0, 0.499, 0.3814]], "relaxed_in": "r²SCAN+U (U = 2.5 eV on Fe)", "starting_structure": "a calculated one from the Alexandria database"}, "values": {"filled_shells": {"Ba 5p": {"electrons_per_atom": 5.9, "centre_eV": -10.47, "lower_mark_eV": -11.2, "upper_mark_eV": -9.2}, "Fe 3d": {"electrons_per_atom": 5.8, "centre_eV": -4.82, "lower_mark_eV": -5.9, "upper_mark_eV": -1.0}, "Sc 3d": {"electrons_per_atom": 1.3, "centre_eV": -1.8, "lower_mark_eV": -3.6, "upper_mark_eV": -0.7}, "O 2p": {"electrons_per_atom": 5.2, "centre_eV": -1.56, "lower_mark_eV": -3.7, "upper_mark_eV": -0.3}}, "shares_within_0.3_eV_of_the_valence_band_top_percent": {"O 2p": 83, "Fe 3d": 10, "Ba 5d": 2, "Sc 3d": 1, "the rest": 4}, "shares_within_0.3_eV_of_the_conduction_band_bottom_percent": {"Fe 3d": 82, "O 2p": 12, "Ba 5d": 3, "Sc 3d": 2, "the rest": 2}, "shares_of_the_highest_filled_state_percent": {"O 2p": 81, "Fe 3d": 14, "Ba 5d": 1, "the rest": 3}, "shares_of_the_lowest_empty_state_percent": {"Fe 3d": 74, "Ba 5d": 11, "O 2p": 10, "Sc 3d": 2, "the rest": 3}}, "ground_state": {"method": "r²SCAN+U", "program": "our DFT code", "energy_above_hull_meV_per_atom": 93, "magnetic_order": "antiferromagnetic"}, "notes_on_the_results": {"notes": ["The highest energy at which Ba 5p holds most of the states is −9.48 eV, and the next band begins 3.40 eV above that.", "The remaining notes are on the crystal's structure and ground state.", "The crystal lies 93 meV per atom above another structure of this formula, one built by analogy with a form of Ba₂YFeO₅, in space group P2_1/m."]}, "run_times": {"this_property": ["Our DFT code, r²SCAN+U single point with density of states, 2 runs (36 atoms, 48 k-points, 360-point k-mesh for the density of states, spin-polarised): 6.2 to 7.8 min each on 16 vCPUs.", "Of these, the runs added for the analysis of the shells (methods run: r²SCAN+U) used 2.1 vCPU-hours.", "Of these, the runs added for the analysis of the band edges (methods run: r²SCAN+U) used 1.7 vCPU-hours.", "A calculation may also rest on runs that weren't added for it."]}}